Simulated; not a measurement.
{"property": "migration barrier of a dopant or an impurity", "host": "InP", "host_structure": "zinc-blende", "guest": "B", "defect": "interstitial B", "charge": 1, "unpaired_electrons": 0, "choice_of_charge": "A rough first look in r²SCAN tried the charges +3, +1 and −1. This one was taken as the lowest of those over part of the gap. It needn't be the stable one at a given Fermi level.", "definition": "The highest point of the lowest path that was found on which the guest can travel without end in at least one direction, counted from the defect's lowest form (a form is a relaxed local minimum), at a fixed charge and spin. As for diffusion in equilibrium, the path needn't pass through that form, though a guest that starts there has to get out of it first. The guest may take a host atom's site while that atom stays beside it (within 3.3 Å for the lowest form, unless the path has a lower one, and about 4.7 Å on the way, or 0.3 Å more in the larger cell). It leaves out the energy to form the defect, and any trapping at others.", "method": "Plane-wave PAW DFT in our DFT code, on the host's r²SCAN lattice, with the supercell fixed and all atoms free. Forms were relaxed from many starts and joined by climbing-image elastic bands, in r²SCAN at 420 eV, in 64 sites with 2×2×2 k-points. The search then went on from its low forms and hops in 216 sites with one mean-value k-point. In all it took 112 relaxations and 80 bands in r²SCAN. r²SCAN's barrier is from single points on the deciding structures, at 520 eV with 2×2×2 k-points. HSE06's adds to each of those the change from r²SCAN to HSE06 in the 64-site cell, where both relaxed the forms and the bands. HSE06 had no search of its own. The barrier has no spin polarisation. Single points at 420 eV, with the searches' k-points, then tested the lowest form and the highest saddle against r²SCAN's triplet and, if that lay under 2.5 eV above, against a start with opposite spins. Warnings about magnetism can come from those. A charged cell has a uniform background, and no correction, which would nearly cancel in a barrier. There is no zero-point, thermal, spin–orbit or added dispersion term.", "known_errors": "Against measured barriers of interstitials, r²SCAN missed 13 in covalent semiconductors, mostly silicon, by 0.11 eV on average (at worst 0.75 too low); 5 of H, Li and He in TiO₂, SnO₂ and In₂O₃ by 0.42 eV on average (at worst 1.15 too low); and 10 loosely measured ones, most in nitrides, by 0.43 eV on average (at worst 1.15 too low). HSE06 did about as well. None was of a halogen or in HfO₂, ZrO₂ or Al₂O₃, and a measured barrier can include trapping or be along a harder direction. The search can miss a lower form or path. A second one, with other random starts and twice the effort, moved 3 of 97 barriers by over 0.1 eV. VASP, on the same structures, came within 0.02 eV of 18 r²SCAN barriers of closed-shell defects in hosts with a gap, on average, and 0.11 at worst.", "migration_barrier_eV": {"r2SCAN": 0.77, "HSE06": 0.92}, "r2SCAN_barrier_is_for_travel": "in all three dimensions", "directions": {"about": "These are r²SCAN's as relaxed, and those by extent count from form A. Directions and planes are in the conventional cell, and stand for their equivalents, which together may span more dimensions than one path does. All but the lowest had a lighter search, and so are upper bounds.", "r2SCAN_barriers_by_extent_of_travel_eV": {"in all three dimensions": 0.79}, "if_it_never_rests_on_a_host_site": {"r2SCAN_barrier_eV": 0.69, "from_a_form_whose_r2SCAN_energy_is_eV": 0.1, "which_is": "B between the sites. Nearest to the guest are 2 P at 1.88 Å and 1 In at 2.17 Å."}}, "path": {"about": "Structures and energies here are r²SCAN's as relaxed, before the final single points, and energies count from form A. A letter stands for all of a form's copies by symmetry, and a hop may be taken either way. Up to five of the lowest forms are listed, with those on the path. Other atoms than those named may lie well off their sites. A hop's end can differ from its form's energy, since with few k-points the copies do, and since nearly alike structures count as one form.", "forms": {"A": {"r2SCAN_energy_eV": 0.0, "is": "B 0.6 Å from a site of P, with a displaced P atom 1.7 Å from it. Nearest to the guest are 1 P at 1.73 Å."}, "B": {"r2SCAN_energy_eV": 0.1, "is": "B between the sites. Nearest to the guest are 2 P at 1.88 Å and 1 In at 2.17 Å."}, "C": {"r2SCAN_energy_eV": 0.26, "is": "B 0.7 Å from a site of In, with a displaced In atom 2.1 Å from it. Nearest to the guest are 3 P at 2.04 Å and 1 In at 2.15 Å."}, "D": {"r2SCAN_energy_eV": 0.41, "is": "B 0.8 Å from a site of P, with a displaced P atom 1.7 Å from it. Nearest to the guest are 1 P at 1.72 Å."}, "E": {"r2SCAN_energy_eV": 0.59, "is": "B between the sites. Nearest to the guest are 3 P at 2.04 to 2.05 Å."}}, "hops": [{"hop": 1, "between": ["B", "E"], "largest_moves": "B by 1.5 Å", "r2SCAN_energies_along_it_eV": [0.1, 0.29, 0.69, 0.79, 0.66], "is_the_highest": true}, {"hop": 2, "between": ["B", "C"], "largest_moves": "In by 1.2 Å and B by 1.0 Å", "r2SCAN_energies_along_it_eV": [0.1, 0.16, 0.39, 0.66, 0.26]}], "a_sequence_of_hops_that_repeats": [1, 1, 2, 2], "at_the_highest_saddle": "Nearest to the guest are 2 P at 2.01 Å.", "r2SCAN_top_of_the_lowest_path_found_that_passes_through_A_as_relaxed_eV": 0.94}, "r2SCAN_as_relaxed_by_sites_in_the_supercell_eV": {"64": 0.74, "216": 0.79, "64, for the larger cell's form and saddle": 0.74}, "structures": {"about": "The cells are the host's r²SCAN ones. The atoms are those within 4.5 Å of the guest, in Å from it, as r²SCAN relaxed them. The saddle needn't lie beside the lowest form.", "space_group": "F-43m (216)", "conventional_cell_ang": [[5.907, 0.0, 0.0], [0.0, 5.907, 0.0], [0.0, 0.0, 5.907]], "supercell_ang": [[0.0, -17.722, 0.0], [-17.722, 0.0, 0.0], [0.0, 0.0, -17.722]], "lowest_form": ["B 0.00 0.00 0.00", "P -1.00 -1.00 -1.00", "In 1.28 1.28 1.28", "In -2.00 1.29 -1.99", "In 1.29 -2.00 -2.00", "In -2.01 -2.00 1.29", "P 2.68 2.68 -0.31", "P 2.68 -0.31 2.68", "P -0.31 2.68 2.68", "P 2.64 -0.31 -3.29", "P 2.64 -3.30 -0.30", "P -0.31 2.64 -3.29", "P -0.31 -3.30 2.64", "P -3.30 -0.31 2.64", "P -3.30 2.64 -0.31"], "highest_saddle": ["B 0.00 0.00 0.00", "P -0.81 -1.39 1.20", "P -0.81 1.21 -1.39", "P 1.91 1.31 1.30", "In -2.73 -0.12 -0.11", "P 2.02 -1.60 -1.60", "In 0.57 -0.08 2.99", "In 0.57 3.00 -0.08", "In 0.58 -3.13 -0.16", "In 0.58 -0.16 -3.13", "In 3.49 -0.12 -0.12", "P -4.00 1.42 1.42"]}, "warnings_in_any_run_including_those_set_aside": {"cutoff_below_recommended": "The cutoff of 420 eV is below the recommended 500 eV.", "lost_moment": "An atom or the cell lost its initial magnetic moment.", "barrier_in_doubt": "The path is highest at an end point, so it has no barrier, to the accuracy of force_tolerance.", "neb_end_point": "The last end point is at least 0.365 eV higher than another geometry on the same side of the energy maximum, so the barrier from this end point is underestimated."}, "run_times": ["a first look at one charge, with several r²SCAN relaxations side by side, in our DFT code (65 atoms): 620 s on 16 vCPUs (AMD EPYC).", "a stretch of the search, which is many r²SCAN relaxations and elastic bands, in our DFT code, 4 runs (65 atoms): 1,512 to 6,232 s each on 16 vCPUs (AMD EPYC).", "r²SCAN single point, in our DFT code, 2 runs (65 atoms): 47 to 79 s each on 16 vCPUs (AMD EPYC).", "a stretch of the search, which is many r²SCAN relaxations and elastic bands, in our DFT code, 3 runs (217 atoms): 3,778 to 7,076 s each on 32 vCPUs (AMD EPYC).", "r²SCAN single point, at the higher cutoff and on the finer mesh, in our DFT code, 5 runs (217 atoms): 364 to 433 s each on 16 vCPUs (AMD EPYC).", "relaxations in r²SCAN and then in HSE06, in our DFT code, 2 runs (65 atoms): 212 to 218 s each on 16 vCPUs (AMD EPYC).", "elastic bands in r²SCAN and then in HSE06, with their ends' relaxations, in our DFT code, 3 runs (65 atoms): 847 to 1,041 s each on 16 vCPUs (AMD EPYC).", "HSE06 single point, in our DFT code (65 atoms): 211 s on 16 vCPUs (AMD EPYC).", "r²SCAN single points that test a closed shell against spin-polarised states, in our DFT code (217 atoms): 469 s on 32 vCPUs (AMD EPYC).", "r²SCAN and HSE06 single points that test a closed shell against spin-polarised states, in our DFT code, 2 runs (65 atoms): 1,082 to 1,086 s each on 16 vCPUs (AMD EPYC)."]}